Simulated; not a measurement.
{"formula": "LaCoNiSi2", "space_group": "I-4m2", "property": "Bader charges", "method": {"name": "r²SCAN, with Bader's analysis of the density", "program": "our DFT code", "known_error": "In our tests on over 100 crystals, our DFT code's and VASP's mean charges of an element differed by 0.01 e in the median, and by about 0.3 e at most, in perchlorates, where our DFT code's match a calculation with all the electrons."}, "notes": ["A Bader charge is not an oxidation state: in a salt it's usually smaller, and in an alloy it also counts how the atoms share the space.", "Our own script averages the atoms' charges, and gives any maximum of the density on a bond between two like atoms of a non-metal or metalloid to those atoms.", "Electrons between the atoms, as in an electride, count as an atom's unless the density has a maximum there.", "The remaining notes are on the crystal's structure and ground state.", "r²SCAN can give a metal moments that are too large, or that the real one lacks, and can choose the wrong order."], "values": {"mean_charges_e": {"La": 1.52, "Co": -0.38, "Ni": -0.52, "Si": -0.31}, "mean_basin_volumes_Å3": {"La": 19.9, "Co": 14.0, "Ni": 14.2, "Si": 16.7}}, "structure": {"cell": {"a": 4.078, "c": 9.798}, "sites": [["La", "2a", 0, 0, 0], ["Co", "2c", 0, 0.5, 0.25], ["Ni", "2d", 0, 0.5, 0.75], ["Si", "4e", 0, 0, 0.3646]], "relaxed_in": "r²SCAN", "starting_structure": "a calculated one from the Alexandria database"}, "ground_state": {"method": "r²SCAN", "program": "our DFT code", "energy_above_hull_meV_per_atom": 0, "magnetic_order": "ferromagnetic"}, "run_times": {"this_property": ["Our DFT code, r²SCAN single point with Bader charges (5 atoms, 1,152 k-points, spin-polarised): 63 s on 4 vCPUs (AMD EPYC)."]}}